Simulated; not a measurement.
{"formula": "C12H8Ag3N3O7", "space_group": "P-1", "property": "orbital make-up of the electronic states", "method": {"name": "r²SCAN+rVV10, with Löwdin's projections of the states", "program": "our DFT code", "known_error": "In our tests on 61 crystals, our DFT code and VASP agreed within 0.05 eV on a centre and 1 point on a share nine times in ten, but another choice of orbitals often changes a share by 10 to 60% of itself, and typically moves a centre by 0.1 eV, or by 0.3 for an early metal's d and 0.7 for a metal's p."}, "notes": ["Our DFT code projects the states on free atoms' orbitals, made orthogonal by Löwdin's method, and our own script averages over energy, so counts and shares are approximate.", "A shell's centre is the mean energy of the middle 80% of its filled states, over all its element's atoms, and its marks are the means around their 10% and 90% points. Its count includes its share of the bonds, so a formally empty shell has one too.", "Energies are from the valence-band top, and states are counted down to −12 eV. A shell may have gaps between its marks, so its centre is a mean and needn't be a level. Weight in a distant band can pull a mark far out, and the centre too.", "The shares of the highest filled and the lowest empty state are means over any states that are degenerate with them. Those within 0.3 eV can differ, since a flatter band nearby can outweigh that state.", "The rest of the states lies in shells that aren't named, such as most elements' outer s, or in no orbital, as between the atoms. Most metals' empty p shells aren't projected on, so their neighbours' counts and shares take in part of that weight.", "The remaining notes are on the crystal's structure and ground state.", "r²SCAN+rVV10 puts Cu's and Ag's filled d levels too high, so such a compound's gap is typically 0.6 to 1.1 eV too narrow, and can close."], "caution": "Some of these results are doubtful; see the notes after them.", "structure": {"cell": {"a": 7.91, "b": 10.168, "c": 10.408, "alpha": 64.44, "beta": 71.38, "gamma": 82.15}, "sites": [["Ag", "2i", 0.0117, 0.369, 0.4746], ["Ag", "2i", 0.2504, 0.1224, 0.5019], ["Ag", "2i", 0.3616, 0.3882, 0.5131], ["C", "2i", -0.0022, 0.0793, 0.2023], ["C", "2i", 0.0288, 0.8161, 0.0455], ["C", "2i", 0.0466, 0.2678, 0.7893], ["C", "2i", 0.0699, 0.1615, 0.0513], ["C", "2i", 0.1963, 0.8801, 0.986], ["C", "2i", 0.2285, 0.3609, 0.1887], ["C", "2i", 0.2414, 0.5356, 0.923], ["C", "2i", 0.2592, 0.9625, 0.8339], ["C", "2i", 0.3099, 0.4169, 0.0226], ["C", "2i", 0.33, 0.5847, 0.7723], ["C", "2i", 0.457, 0.5953, 0.1861], ["C", "2i", 0.462, 0.3502, 0.9657], ["O", "2i", 0.0569, 0.7152, 0.2866], ["O", "2i", 0.1023, 0.4339, 0.2357], ["O", "2i", 0.14, 0.8752, 0.4901], ["O", "2i", 0.2064, 0.3088, 0.7425], ["O", "2i", 0.2982, 0.2469, 0.2647], ["O", "2i", 0.3315, 0.7207, 0.4303], ["O", "2i", 0.4235, 0.9072, 0.4407], ["N", "2i", 0.1642, 0.9828, 0.7409], ["N", "2i", 0.2982, 0.8351, 0.4526], ["N", "2i", 0.4793, 0.5221, 0.7178], ["H", "2i", 0.0704, 0.0601, 0.2812], ["H", "2i", 0.1223, 0.5904, 0.9618], ["H", "2i", 0.2029, 0.2058, 1.0079], ["H", "2i", 0.274, 0.8692, 0.0588], ["H", "2i", 0.2795, 0.6775, 0.6931], ["H", "2i", 0.3364, 0.6434, 0.2335], ["H", "2i", 0.388, 1.0159, 0.7829], ["H", "2i", 0.4828, 0.7421, 0.9583]], "relaxed_in": "r²SCAN+rVV10", "starting_structure": "a measured one from the Crystallography Open Database"}, "values": {"filled_shells": {"Ag 4d": {"electrons_per_atom": 9.8, "centre_eV": -2.37, "lower_mark_eV": -3.7, "upper_mark_eV": -0.9}, "C 2p": {"electrons_per_atom": 2.5, "centre_eV": -5.62, "lower_mark_eV": -9.5, "upper_mark_eV": -2.1}, "O 2p": {"electrons_per_atom": 4.6, "centre_eV": -4.1, "lower_mark_eV": -8.5, "upper_mark_eV": -1.3}, "N 2p": {"electrons_per_atom": 3.0, "centre_eV": -6.11, "lower_mark_eV": -10.3, "upper_mark_eV": -2.2}, "H 1s": {"electrons_per_atom": 0.7, "centre_eV": -6.62, "lower_mark_eV": -10.6, "upper_mark_eV": -4.0}}, "shares_within_0.3_eV_of_the_valence_band_top_percent": {"Ag 4d": 56, "O 2p": 24, "N 2p": 8, "C 2p": 3, "H 1s": 1, "the rest": 9}, "shares_within_0.3_eV_of_the_conduction_band_bottom_percent": {"C 2p": 60, "N 2p": 19, "O 2p": 13, "Ag 4d": 1, "the rest": 6}, "shares_of_the_highest_filled_state_percent": {"Ag 4d": 57, "O 2p": 22, "N 2p": 8, "C 2p": 4, "H 1s": 1, "the rest": 9}, "shares_of_the_lowest_empty_state_percent": {"C 2p": 57, "N 2p": 20, "O 2p": 13, "Ag 4d": 2, "the rest": 8}}, "ground_state": {"method": "r²SCAN+rVV10", "program": "our DFT code", "energy_above_hull_meV_per_atom": 361, "magnetic_order": "none"}, "notes_on_the_results": {"notes": ["What a shell has below the lowest energy that is counted, as in the 2s bands of N, O and F, is left out, so its count can be short. That limit may run through a band here, so the marks and centres of N 2p and H 1s may depend on it.", "The remaining notes are on the crystal's structure and ground state.", "Its volume ends 6% smaller than in the measured structure from which it began. The calculation leaves out thermal and zero-point expansion."]}, "run_times": {"this_property": ["Our DFT code, r²SCAN+rVV10 single point with density of states (66 atoms, 36 k-points, 336-point k-mesh for the density of states): 6.0 min on 16 vCPUs (AMD EPYC)."]}}